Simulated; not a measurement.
{"formula": "Co3Sb(PO4)4", "space_group": "Pm", "property": "magnetic ground state among collinear orders", "method": {"name": "r²SCAN+U (U = 2.3 eV on Co)", "program": "dft", "known_error": "On oxides and halides with a U in our tests, it told rightly whether a magnet has a net moment or is an antiferromagnet in 158 of 184, missed measured ordered moments by 0.3 μB on average, and gave an order to 10 of 11 that really have none. Its competing phases and elements may have used any of our builds. Put on one zero, their energies agreed within 0.13 meV per atom in nine of ten, but about one magnetic run in fifty ended in another state."}, "notes": ["The moments are spins alone, and a site's is that within a sphere whose radius is about 0.4 of its atom's shortest bond.", "A label such as Co1 counts that element's sites, in the structure's order.", "The values with spin–orbit coupling rest on a further run, with no atom moved and the spins started along c. All the others leave it out.", "In our tests on oxides, the gap in r²SCAN with a U missed measured ones by 0.5 eV on average, and was about as often too wide as too narrow."], "caution": "Some of these results are doubtful; see the notes after them.", "structure": {"cell": {"a": 4.833, "b": 5.827, "c": 9.785, "beta": 89.81}, "sites": [["Co", "1a", 0, 0, 0], ["Co", "1a", 0.363, 0, 0.4857], ["Co", "1b", 0.5182, 0.5, 0.03], ["Sb", "1b", 0.8784, 0.5, 0.5523], ["P", "1a", 0.5626, 0, 0.171], ["P", "1a", 0.8409, 0, 0.6874], ["P", "1b", 0.0597, 0.5, 0.8595], ["P", "1b", 0.3063, 0.5, 0.3576], ["O", "1a", 0.1424, 0, 0.655], ["O", "1a", 0.2509, 0, 0.1418], ["O", "1a", 0.5991, 0, 0.325], ["O", "1a", 0.7644, 0, 0.835], ["O", "1b", 0.1434, 0.5, 0.699], ["O", "1b", 0.2812, 0.5, 0.2085], ["O", "1b", 0.6141, 0.5, 0.4016], ["O", "1b", 0.7493, 0.5, 0.8599], ["O", "2c", 0.1449, 0.3005, 0.4353], ["O", "2c", 0.1982, 0.2901, 0.9246], ["O", "2c", 0.7111, 0.2053, 0.1008], ["O", "2c", 0.6901, 0.2091, 0.6089]], "relaxed_in": "r²SCAN+U (U = 2.3 eV on Co)", "starting_structure": "a calculated one from the Materials Project"}, "values": {"magnetic_order": "antiferromagnetic", "kind_of_order_is_decided_in_this_method": false, "net_moment_μB_per_formula_unit": 0.0, "site_moments_μB": {"Co1": [2.97, -2.97], "Co2": [2.56, -2.56], "Co3": [2.61, -2.61], "O2": [0.16, -0.16], "O4": [0.06, -0.06], "O10": [0.07, -0.07, 0.03, -0.03], "O11": [0.1, -0.1, 0.05, -0.05]}, "with_spin_orbit": {"sizes_of_spin_moments_μB": {"Co": {"from": 2.56, "to": 2.97}, "O": {"from": 0.0, "to": 0.16}}}, "without_it_on_the_same_k_points": {"sizes_of_spin_moments_μB": {"Co": {"from": 2.56, "to": 2.97}, "O": {"from": 0.0, "to": 0.16}}}, "list_of_orders": [{"order": "the ground state's order (spins opposed in half of the Co1–Co3 pairs at 3.74 Å, all of the Co1–Co1 pairs at 4.83 Å, all of the Co1–Co2 pairs at 5.07 Å and all at 5.32 Å)", "energy_meV_per_magnetic_atom": -10.0}, {"order": "spins opposed in half of the Co1–Co3 pairs at 3.74 Å, all of the Co1–Co1 pairs at 4.83 Å, all of the Co1–Co2 pairs at 5.07 Å and none at 5.32 Å", "energy_meV_per_magnetic_atom": -9.8}, {"order": "spins opposed in half of the Co1–Co3 pairs at 3.74 Å, all of the Co1–Co1 pairs at 4.83 Å, none of the Co1–Co2 pairs at 5.07 Å and all at 5.32 Å", "energy_meV_per_magnetic_atom": -9.4}, {"order": "spins opposed in all of the Co1–Co3 pairs at 3.74 Å, none of the Co1–Co1 pairs at 4.83 Å, none of the Co1–Co2 pairs at 5.07 Å and all at 5.32 Å", "energy_meV_per_magnetic_atom": -8.0}, {"order": "parallel spins", "energy_meV_per_magnetic_atom": 0}]}, "ground_state": {"method": "r²SCAN+U", "program": "dft", "energy_above_hull_meV_per_atom": 78}, "notes_on_the_results": {"notes": ["By their coarse meshes of k-points, the list's energies can be several meV off.", "Spins are opposed in half of the Co1–Co3 pairs at 3.74 Å and in half at 3.85 Å. The spins form (110) layers 1.3 to 2.4 Å apart, two up and two down.", "This is the lowest state found from 25 collinear starts. The list's distances and energies, per Co, are from rougher runs with fewer k-points, on the structure relaxed from parallel spins. With the full k-points, and relaxed only where that promised a gain, this state lies 10.0 meV per Co below parallel spins. Relaxing this order promised next to no gain, so its structure is the one to which the parallel start relaxed. The list leaves out further states, from −9.2 up.", "The electrons with a U may settle in several states, and this is the lowest that a search found in this cell."]}}